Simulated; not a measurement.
{"formula": "ScF3", "space_group": "R-3c", "property": "band gap", "method": {"name": "HSE06, without phonons or spin–orbit coupling, but for the values that name the coupling", "program": "dft"}, "values": {"band_gap_eV": 8.9, "gap_type": "direct", "valence_top_at": "Γ", "conduction_bottom_at": "Γ", "least_direct_gap_eV": 8.9, "band_gap_with_spin_orbit_eV": 8.88}, "structure": {"cell": {"a": 5.622, "c": 13.968}, "sites": [["Sc", "6b", 0, 0, 0], ["F", "18e", 0.4516, 0, 0.25]], "relaxed_in": "r²SCAN", "starting_structure": "a calculated one from the Materials Project"}, "ground_state": {"method": "r²SCAN", "program": "dft", "energy_above_hull_meV_per_atom": 0, "band_gap_eV": 7.08, "magnetic_order": "none"}, "notes_on_the_results": {"notes": ["The gap with spin–orbit coupling is HSE06's, less the 0.02 eV that the coupling takes from the gap in r²SCAN on this structure."], "on_the_method": {"known_error": "In our tests on 19 halides to which it gave over 6 eV, HSE06 was 2 eV narrower than the measured gap on average."}}, "run_times": {"this_property": ["HSE06 single point with band energies (8 atoms, 50 k-points, bands at 2 k-points): 9 s on 16 vCPUs (AMD EPYC).", "r²SCAN+SOC single point with band energies (8 atoms, 4×4×4 k-mesh, with a search for the band edges over many further k-points): 8 s on 16 vCPUs (AMD EPYC).", "Together these used 4.5 vCPU-minutes.", "Of these, the runs added for a study of the band edges with spin–orbit coupling (methods run: r²SCAN+SOC) used 2.1 vCPU-minutes.", "A calculation may also rest on runs that weren't added for it."]}}